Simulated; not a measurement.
{"formula": "C7H8N2OS", "space_group": "P2_1/c", "property": "electric field gradients and quadrupole couplings", "method": {"name": "r²SCAN+rVV10", "program": "dft", "known_error": "In our tests on 74 crystals, 83 quadrupole couplings of various elements lay typically 10% from the measured ones, and within 25% four times in five, though small ones can be far off."}, "notes": ["The gradients are for atoms at rest. Vzz is the tensor's principal value of largest size. A coupling is the size of eQVzz/h, for the isotope's tabulated quadrupole moment Q (Stone, IAEA, INDC(NDS)-0833, 2021). A site's number counts its element's sites in the structure's order.", "Our tests had no ²H, and no ¹⁴N in a molecule. Where water or a CH₃, NH₃ or NH₄ group turns, a measured coupling is an average, and can be far smaller.", "The remaining notes are on the crystal's structure and ground state.", "In a crystal of molecules, the gap in r²SCAN+rVV10 was typically 35 to 45% narrower than by G₀W₀ in our tests."], "caution": "Some of these results are doubtful; see the notes after them.", "values": {"sites": {"C1": {"Vzz_1e21_V_per_m2": 0.88, "asymmetry": 0.49}, "C2": {"Vzz_1e21_V_per_m2": 3.52, "asymmetry": 0.44}, "C3": {"Vzz_1e21_V_per_m2": 3.29, "asymmetry": 0.52}, "C4": {"Vzz_1e21_V_per_m2": 3.04, "asymmetry": 0.64}, "C5": {"Vzz_1e21_V_per_m2": 2.09, "asymmetry": 0.56}, "C6": {"Vzz_1e21_V_per_m2": 3.04, "asymmetry": 0.05}, "C7": {"Vzz_1e21_V_per_m2": 3.55, "asymmetry": 0.46}, "H1": {"Vzz_1e21_V_per_m2": 2.72, "asymmetry": 0.05, "isotope": "2H", "quadrupole_coupling_size_MHz": 0.188, "highest_NQR_line_MHz": 0.143}, "H2": {"Vzz_1e21_V_per_m2": 2.78, "asymmetry": 0.03, "isotope": "2H", "quadrupole_coupling_size_MHz": 0.192, "highest_NQR_line_MHz": 0.146}, "H3": {"Vzz_1e21_V_per_m2": 2.81, "asymmetry": 0.05, "isotope": "2H", "quadrupole_coupling_size_MHz": 0.195, "highest_NQR_line_MHz": 0.148}, "H4": {"Vzz_1e21_V_per_m2": 2.79, "asymmetry": 0.04, "isotope": "2H", "quadrupole_coupling_size_MHz": 0.193, "highest_NQR_line_MHz": 0.147}, "H5": {"Vzz_1e21_V_per_m2": 2.66, "asymmetry": 0.05, "isotope": "2H", "quadrupole_coupling_size_MHz": 0.184, "highest_NQR_line_MHz": 0.14}, "H6": {"Vzz_1e21_V_per_m2": 2.7, "asymmetry": 0.05, "isotope": "2H", "quadrupole_coupling_size_MHz": 0.187, "highest_NQR_line_MHz": 0.142}, "H7": {"Vzz_1e21_V_per_m2": 2.64, "asymmetry": 0.07, "isotope": "2H", "quadrupole_coupling_size_MHz": 0.182, "highest_NQR_line_MHz": 0.14}, "H8": {"Vzz_1e21_V_per_m2": 2.85, "asymmetry": 0.04, "isotope": "2H", "quadrupole_coupling_size_MHz": 0.197, "highest_NQR_line_MHz": 0.15}, "O": {"Vzz_1e21_V_per_m2": -15.2, "asymmetry": 0.06, "isotope": "17O", "quadrupole_coupling_size_MHz": 9.4, "highest_NQR_line_MHz": 2.82}, "N1": {"Vzz_1e21_V_per_m2": -10.2, "asymmetry": 0.42, "Vzz_axis": "at 59° to its shortest bond (to C)", "isotope": "14N", "quadrupole_coupling_size_MHz": 5.06, "highest_NQR_line_MHz": 4.33}, "N2": {"Vzz_1e21_V_per_m2": -10.2, "asymmetry": 0.48, "Vzz_axis": "at 58° to its shortest bond (to C)", "isotope": "14N", "quadrupole_coupling_size_MHz": 5.06, "highest_NQR_line_MHz": 4.4}, "S": {"Vzz_1e21_V_per_m2": 17.2, "asymmetry": 0.93, "isotope": "33S", "quadrupole_coupling_size_MHz": 28.9, "highest_NQR_line_MHz": 16.4}}}, "structure": {"cell": {"a": 3.876, "b": 13.7, "c": 14.224, "beta": 99.96}, "sites": [["C", "4e", 0.0501, 0.0647, 0.2223], ["C", "4e", 0.1366, 0.5287, 0.6783], ["C", "4e", 0.1609, 0.6948, 0.6793], ["C", "4e", 0.2792, 0.5286, 0.594], ["C", "4e", 0.2983, 0.6939, 0.5952], ["C", "4e", 0.3662, 0.1016, 0.579], ["C", "4e", 0.3856, 0.7131, 0.0509], ["H", "4e", 0.0739, 0.6155, 0.3327], ["H", "4e", 0.1193, 0.5522, 0.2253], ["H", "4e", 0.115, 0.7366, 0.2132], ["H", "4e", 0.1863, 0.0737, 0.5175], ["H", "4e", 0.243, 0.1012, 0.6423], ["H", "4e", 0.2893, 0.0996, 0.2597], ["H", "4e", 0.3301, 0.0397, 0.0602], ["H", "4e", 0.3957, 0.558, 0.9089], ["O", "4e", 0.3596, 0.6341, 0.0884], ["N", "4e", 0.0769, 0.6128, 0.7204], ["N", "4e", 0.3563, 0.6103, 0.5524], ["S", "4e", 0.4639, 0.2274, 0.5586]], "relaxed_in": "r²SCAN+rVV10", "starting_structure": "a measured one from the Crystallography Open Database"}, "ground_state": {"method": "r²SCAN+rVV10", "program": "dft", "energy_above_hull_meV_per_atom": 225, "magnetic_order": "none"}, "notes_on_the_results": {"notes": ["By Löwdin's projections, N1's p orbital along the axis of Vzz holds 1.62 electrons, and the two across it 1.12 each on average; N2's p orbital along the axis of Vzz holds 1.61 electrons, and the two across it 1.12 each on average. These counts move charge from anions to cations, so they compare only between sites with like neighbours, and to about 0.03 electron. In our tests such counts followed large changes of a gradient, but not always those of about 10%.", "Where the asymmetry is near 1, Vzz's sign and axis say little.", "The remaining notes are on the crystal's structure and ground state.", "Its volume ends 5% smaller than in the measured structure from which it began. The calculation leaves out thermal and zero-point expansion."]}, "run_times": {"this_property": ["r²SCAN+rVV10 single point with electric field gradients (76 atoms, 56 k-points): 46 s on 16 vCPUs (Intel Xeon).", "r²SCAN+rVV10 single point (76 atoms, 56 k-points): 53 s on 16 vCPUs (Intel Xeon).", "Together these used 26 vCPU-minutes."]}}